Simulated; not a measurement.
{"formula": "NiPd3Sb2", "space_group": "Cmc2_1", "property": "Bader charges", "method": {"name": "r²SCAN, with Bader's analysis of the density", "program": "our DFT code", "known_error": "In our tests on over 100 crystals, our DFT code's and VASP's mean charges of an element differed by 0.01 e in the median, and by about 0.3 e at most, in perchlorates, where our DFT code's match a calculation with all the electrons."}, "notes": ["Sites are numbered by element in the order of the structure's list, and are given only where an element's atoms differ by 0.05 e or more.", "A Bader charge is not an oxidation state: in a salt it's usually smaller, and in an alloy it also counts how the atoms share the space.", "Our own script averages the atoms' charges, and gives any maximum of the density on a bond between two like atoms of a non-metal or metalloid to those atoms.", "Electrons between the atoms, as in an electride, count as an atom's unless the density has a maximum there.", "The values leave out spin–orbit coupling."], "values": {"mean_charges_e": {"Ni": -0.04, "Pd": -0.28, "Sb": 0.44}, "charges_of_unlike_sites_e": {"Pd1": -0.29, "Pd2": -0.31, "Pd3": -0.23, "Sb1": 0.48, "Sb2": 0.4}, "mean_basin_volumes_Å3": {"Ni": 12.5, "Pd": 17.2, "Sb": 18.4}}, "structure": {"cell": {"a": 3.538, "b": 17.049, "c": 6.697}, "sites": [["Ni", "4a", 0, 0.1744, 0], ["Pd", "4a", 0, 0.088, 0.3776], ["Pd", "4a", 0, 0.3246, 0.1575], ["Pd", "4a", 0, 0.4537, 0.5589], ["Sb", "4a", 0, 0.0596, 0.7583], ["Sb", "4a", 0, 0.2945, 0.7586]], "relaxed_in": "r²SCAN", "starting_structure": "a calculated one, made by putting other elements into a structure from the Materials Project or the Crystallography Open Database and relaxing it with the learned potential PET-OMat"}, "ground_state": {"method": "r²SCAN", "program": "our DFT code", "energy_above_hull_meV_per_atom": 30, "magnetic_order": "none"}, "run_times": {"this_property": ["Our DFT code, r²SCAN single point with Bader charges (12 atoms, 450 k-points): 30 s on 16 vCPUs (AMD EPYC)."]}}